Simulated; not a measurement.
{"formula": "UNBr", "space_group": "P4/nmm", "property": "Bader charges", "method": {"name": "r²SCAN+rVV10, with Bader's analysis of the density", "program": "our DFT code", "known_error": "In our tests on over 100 crystals, our DFT code's and VASP's mean charges of an element differed by 0.01 e in the median, and by about 0.3 e at most, in perchlorates, where our DFT code's match a calculation with all the electrons."}, "notes": ["A Bader charge is not an oxidation state: in a salt it's usually smaller, and in an alloy it also counts how the atoms share the space.", "Our own script averages the atoms' charges, and gives any maximum of the density on a bond between two like atoms of a non-metal or metalloid to those atoms.", "The values leave out spin–orbit coupling.", "The remaining notes are on the crystal's structure and ground state.", "A partly filled 5f shell has several states in r²SCAN, and a calculation can end in one that is up to 0.1 eV per atom above the lowest, with another gap and another ranking of the magnetic orders. In our tests against measurement, r²SCAN bound U₂N₃ too strongly, by 0.12 to 0.15 eV per atom, though it had UN's formation energy right.", "The ground state's moments on uranium are the spins alone, without the orbital moments that spin–orbit coupling brings. The real moments on uranium, and their order, may be quite different, or they may vanish.", "r²SCAN puts the filled 5f levels of uranium too high and the empty ones too low, so the real gap may be much wider than r²SCAN's, as it was by 1.5 to 2 eV in our tests of three dioxides.", "r²SCAN+rVV10 can choose the wrong magnetic order, or give one to a crystal that really has none."], "caution": "The crystal's structure or ground state is in some doubt; see the notes after the results.", "values": {"mean_charges_e": {"U": 2.25, "N": -1.55, "Br": -0.7}, "mean_basin_volumes_Å3": {"U": 18.7, "N": 12.0, "Br": 29.2}}, "structure": {"origin_choice": 2, "cell": {"a": 3.972, "c": 7.587}, "sites": [["U", "2c", 0.25, 0.25, 0.1493], ["N", "2a", 0.75, 0.25, 0], ["Br", "2c", 0.25, 0.25, 0.6416]], "relaxed_in": "r²SCAN+rVV10", "starting_structure": "a measured one from the Crystallography Open Database"}, "ground_state": {"method": "r²SCAN+rVV10", "program": "our DFT code", "energy_above_hull_meV_per_atom": 0, "magnetic_order": "antiferromagnetic", "kind_of_order_is_decided_in_this_method": false}, "notes_on_the_results": {"notes": ["The remaining notes are on the crystal's structure and ground state.", "The magnetic order is undecided, since a start with parallel spins from this structure ends lower.", "Relaxed from the crystal's structure, a start with parallel spins ends as low or lower, so the magnetic order is in doubt."]}, "run_times": {"this_property": ["Our DFT code, r²SCAN+rVV10 single point with Bader charges (12 atoms, 160 k-points, spin-polarised): 61 s on 16 vCPUs (AMD EPYC)."]}}